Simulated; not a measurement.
{"formula": "BaCu(SeO3)2", "space_group": "C2/c", "property": "infrared spectrum", "method": {"name": "r²SCAN, from the harmonic vibrations at Γ and the Born charges, with those charges from Berry phases, and with the electronic permittivity in HSE06", "program": "dft", "known_error": "In our tests of r²SCAN on 200 measured infrared and Raman lines of 41 crystals, half of the frequencies were within 1.6% and nine in ten within 7%, soft ones worst, but no intensity was compared with a measurement; none of those tests was on a magnet."}, "notes": ["In our tests HSE06's electronic permittivity was 5% below the measured one in MnO, and 7 to 25% below PBEsol+U's in four oxides.", "By symmetry, the optical modes are 13Ag + 14Bg, seen in Raman spectra alone; and 15Au + 15Bu, seen in infrared spectra alone.", "Only a few kinds of bond are examined in naming a mode's motion, so it may also stretch others.", "The magnetic order has less symmetry than the atoms, and the modes are averaged over its domains, so any splitting that it causes is left out.", "The lines are at their harmonic, transverse frequencies. Stability away from Γ wasn't calculated. Intensities are areas, averaged over directions and for a mole of the formula as it's written. A relative one has the largest as 100, and is null where symmetry forbids the line. Brackets give the direction of the field that is absorbed. Only the main shares of the kinetic energy are given.", "The remaining notes are on the crystal's structure and ground state.", "r²SCAN can choose the wrong magnetic order, or give one to a crystal that really has none."], "caution": "The crystal's structure or ground state is in some doubt; see the notes after the results.", "values": {"infrared_active_lines": 30, "strongest_line_cm-1": 661, "its_intensity_km_per_mol": 1787, "total_intensity_km_per_mol": 4929, "highest_polar_longitudinal_frequency_cm-1": 846, "lines": [{"frequency_cm-1": 31, "symmetry": "Bg", "relative_intensity": null, "raman_active": true, "kinetic_energy": "Ba 50%, Se 27%, O 23%"}, {"frequency_cm-1": 49, "symmetry": "Au (∥ b)", "relative_intensity": 0, "raman_active": false, "kinetic_energy": "Se 45%, Cu 29%, O 25%", "motion": "shifts SeO₃ groups"}, {"frequency_cm-1": 49, "symmetry": "Ag", "relative_intensity": null, "raman_active": true, "kinetic_energy": "Ba 72%, Se 17%"}, {"frequency_cm-1": 53, "symmetry": "Bu (⊥ b)", "relative_intensity": 0, "raman_active": false, "kinetic_energy": "Se 45%, O 30%, Cu 24%", "motion": "shifts SeO₃ groups"}, {"frequency_cm-1": 73, "symmetry": "Ag", "relative_intensity": null, "raman_active": true, "kinetic_energy": "O 51%, Se 42%", "motion": "shifts SeO₃ groups"}, {"frequency_cm-1": 76, "symmetry": "Au (∥ b)", "relative_intensity": 3, "raman_active": false, "kinetic_energy": "Ba 61%"}, {"frequency_cm-1": 77, "symmetry": "Bu (⊥ b)", "relative_intensity": 1, "raman_active": false, "kinetic_energy": "Ba 59%, Cu 19%"}, {"frequency_cm-1": 79, "symmetry": "Bg", "relative_intensity": null, "raman_active": true, "kinetic_energy": "O 38%, Ba 38%, Se 24%"}, {"frequency_cm-1": 86, "symmetry": "Au (∥ b)", "relative_intensity": 0, "raman_active": false, "kinetic_energy": "Se 58%, O 29%", "motion": "shifts SeO₃ groups"}, {"frequency_cm-1": 93, "symmetry": "Bg", "relative_intensity": null, "raman_active": true, "kinetic_energy": "Se 40%, Ba 31%, O 29%"}, {"frequency_cm-1": 108, "symmetry": "Ag", "relative_intensity": null, "raman_active": true, "kinetic_energy": "Se 60%, O 34%", "motion": "shifts SeO₃ groups"}, {"frequency_cm-1": 112, "symmetry": "Bu (⊥ b)", "relative_intensity": 2, "raman_active": false, "kinetic_energy": "O 62%, Cu 17%", "motion": "turns SeO₃ groups"}, {"frequency_cm-1": 112, "symmetry": "Bg", "relative_intensity": null, "raman_active": true, "kinetic_energy": "Se 66%, O 32%", "motion": "shifts SeO₃ groups"}, {"frequency_cm-1": 117, "symmetry": "Ag", "relative_intensity": null, "raman_active": true, "kinetic_energy": "Se 50%, O 39%", "motion": "shifts SeO₃ groups"}, {"frequency_cm-1": 119, "symmetry": "Au (∥ b)", "relative_intensity": 0, "raman_active": false, "kinetic_energy": "O 69%, Cu 27%", "motion": "turns SeO₃ groups"}, {"frequency_cm-1": 138, "symmetry": "Bg", "relative_intensity": null, "raman_active": true, "kinetic_energy": "O 53%, Ba 28%, Se 19%"}, {"frequency_cm-1": 140, "symmetry": "Bu (⊥ b)", "relative_intensity": 7, "raman_active": false, "kinetic_energy": "Ba 62%, O 19%"}, {"frequency_cm-1": 146, "symmetry": "Ag", "relative_intensity": null, "raman_active": true, "kinetic_energy": "O 73%, Se 25%", "motion": "turns SeO₃ groups"}, {"frequency_cm-1": 152, "symmetry": "Bu (⊥ b)", "relative_intensity": 2, "raman_active": false, "kinetic_energy": "O 51%, Se 25%, Cu 17%"}, {"frequency_cm-1": 156, "symmetry": "Bg", "relative_intensity": null, "raman_active": true, "kinetic_energy": "Ba 43%, O 41%, Se 16%"}, {"frequency_cm-1": 157, "symmetry": "Au (∥ b)", "relative_intensity": 0, "raman_active": false, "kinetic_energy": "O 35%, Cu 35%, Se 26%"}, {"frequency_cm-1": 179, "symmetry": "Bu (⊥ b)", "relative_intensity": 0, "raman_active": false, "kinetic_energy": "Cu 57%, O 26%, Se 17%"}, {"frequency_cm-1": 183, "symmetry": "Au (∥ b)", "relative_intensity": 0, "raman_active": false, "kinetic_energy": "Cu 50%, O 35%"}, {"frequency_cm-1": 218, "symmetry": "Ag", "relative_intensity": null, "raman_active": true, "kinetic_energy": "O 90%", "motion": "turns SeO₃ groups"}, {"frequency_cm-1": 231, "symmetry": "Bg", "relative_intensity": null, "raman_active": true, "kinetic_energy": "O 88%", "motion": "turns SeO₃ groups"}, {"frequency_cm-1": 235, "symmetry": "Au (∥ b)", "relative_intensity": 1, "raman_active": false, "kinetic_energy": "O 82%", "motion": "turns SeO₃ groups"}, {"frequency_cm-1": 243, "symmetry": "Bu (⊥ b)", "relative_intensity": 1, "raman_active": false, "kinetic_energy": "O 78%", "motion": "turns SeO₃ groups"}, {"frequency_cm-1": 271, "symmetry": "Bg", "relative_intensity": null, "raman_active": true, "kinetic_energy": "O 74%, Se 23%"}, {"frequency_cm-1": 281, "symmetry": "Ag", "relative_intensity": null, "raman_active": true, "kinetic_energy": "O 82%, Se 18%", "motion": "turns SeO₃ groups"}, {"frequency_cm-1": 282, "symmetry": "Au (∥ b)", "relative_intensity": 14, "raman_active": false, "kinetic_energy": "Cu 55%, O 38%"}, {"frequency_cm-1": 284, "symmetry": "Bu (⊥ b)", "relative_intensity": 0, "raman_active": false, "kinetic_energy": "Cu 52%, O 41%"}, {"frequency_cm-1": 301, "symmetry": "Bu (⊥ b)", "relative_intensity": 9, "raman_active": false, "kinetic_energy": "O 42%, Cu 40%, Se 18%"}, {"frequency_cm-1": 315, "symmetry": "Au (∥ b)", "relative_intensity": 0, "raman_active": false, "kinetic_energy": "O 50%, Cu 32%, Se 18%"}, {"frequency_cm-1": 354, "symmetry": "Bu (⊥ b)", "relative_intensity": 3, "raman_active": false, "kinetic_energy": "O 89%", "motion": "bends SeO₃ groups"}, {"frequency_cm-1": 361, "symmetry": "Au (∥ b)", "relative_intensity": 9, "raman_active": false, "kinetic_energy": "O 89%", "motion": "bends SeO₃ groups"}, {"frequency_cm-1": 362, "symmetry": "Bg", "relative_intensity": null, "raman_active": true, "kinetic_energy": "O 88%", "motion": "bends SeO₃ groups"}, {"frequency_cm-1": 364, "symmetry": "Ag", "relative_intensity": null, "raman_active": true, "kinetic_energy": "O 88%", "motion": "bends SeO₃ groups"}, {"frequency_cm-1": 426, "symmetry": "Ag", "relative_intensity": null, "raman_active": true, "kinetic_energy": "O 90%", "motion": "bends SeO₃ groups"}, {"frequency_cm-1": 429, "symmetry": "Bg", "relative_intensity": null, "raman_active": true, "kinetic_energy": "O 89%", "motion": "bends SeO₃ groups"}, {"frequency_cm-1": 488, "symmetry": "Au (∥ b)", "relative_intensity": 0, "raman_active": false, "kinetic_energy": "O 80%", "motion": "bends SeO₃ groups"}, {"frequency_cm-1": 490, "symmetry": "Bu (⊥ b)", "relative_intensity": 6, "raman_active": false, "kinetic_energy": "O 80%", "motion": "bends SeO₃ groups"}, {"frequency_cm-1": 528, "symmetry": "Bg", "relative_intensity": null, "raman_active": true, "kinetic_energy": "O 88%", "motion": "bends SeO₃ groups"}, {"frequency_cm-1": 529, "symmetry": "Ag", "relative_intensity": null, "raman_active": true, "kinetic_energy": "O 88%", "motion": "bends SeO₃ groups"}, {"frequency_cm-1": 540, "symmetry": "Bu (⊥ b)", "relative_intensity": 18, "raman_active": false, "kinetic_energy": "O 73%", "motion": "bends SeO₃ groups"}, {"frequency_cm-1": 559, "symmetry": "Au (∥ b)", "relative_intensity": 2, "raman_active": false, "kinetic_energy": "O 75%", "motion": "bends SeO₃ groups"}, {"frequency_cm-1": 654, "symmetry": "Ag", "relative_intensity": null, "raman_active": true, "kinetic_energy": "O 83%, Se 17%", "motion": "stretches Se–O antisymmetrically"}, {"frequency_cm-1": 655, "symmetry": "Bg", "relative_intensity": null, "raman_active": true, "kinetic_energy": "O 83%, Se 17%", "motion": "stretches Se–O antisymmetrically"}, {"frequency_cm-1": 659, "symmetry": "Bu (⊥ b)", "relative_intensity": 10, "raman_active": false, "kinetic_energy": "O 84%, Se 16%", "motion": "stretches Se–O antisymmetrically"}, {"frequency_cm-1": 661, "symmetry": "Au (∥ b)", "relative_intensity": 100, "raman_active": false, "kinetic_energy": "O 84%, Se 16%", "motion": "stretches Se–O antisymmetrically"}, {"frequency_cm-1": 723, "symmetry": "Bu (⊥ b)", "relative_intensity": 65, "raman_active": false, "kinetic_energy": "O 84%, Se 15%", "motion": "stretches Se–O antisymmetrically"}, {"frequency_cm-1": 759, "symmetry": "Bg", "relative_intensity": null, "raman_active": true, "kinetic_energy": "O 88%", "motion": "stretches Se–O"}, {"frequency_cm-1": 760, "symmetry": "Au (∥ b)", "relative_intensity": 5, "raman_active": false, "kinetic_energy": "O 88%", "motion": "stretches Se–O"}, {"frequency_cm-1": 762, "symmetry": "Ag", "relative_intensity": null, "raman_active": true, "kinetic_energy": "O 88%", "motion": "stretches Se–O"}, {"frequency_cm-1": 814, "symmetry": "Bu (⊥ b)", "relative_intensity": 15, "raman_active": false, "kinetic_energy": "O 89%", "motion": "stretches Se–O"}, {"frequency_cm-1": 839, "symmetry": "Au (∥ b)", "relative_intensity": 0, "raman_active": false, "kinetic_energy": "O 85%", "motion": "stretches Se–O"}, {"frequency_cm-1": 840, "symmetry": "Ag", "relative_intensity": null, "raman_active": true, "kinetic_energy": "O 85%", "motion": "stretches Se–O"}, {"frequency_cm-1": 840, "symmetry": "Bg", "relative_intensity": null, "raman_active": true, "kinetic_energy": "O 85%", "motion": "stretches Se–O"}]}, "structure": {"cell": {"a": 8.15, "b": 5.156, "c": 15.831, "beta": 90.69}, "sites": [["Ba", "4e", 0, 0.0232, 0.25], ["Cu", "4a", 0, 0, 0], ["Se", "8f", 0.1397, 0.4941, 0.4099], ["O", "8f", 0.0253, 0.2875, 0.0794], ["O", "8f", 0.0414, 0.2118, 0.9034], ["O", "8f", 0.1827, 0.4538, 0.3073]], "relaxed_in": "r²SCAN", "starting_structure": "a measured one from the Crystallography Open Database"}, "ground_state": {"method": "r²SCAN", "program": "dft", "energy_above_hull_meV_per_atom": 0, "magnetic_order": "antiferromagnetic"}, "notes_on_the_results": {"notes": ["The Born charges, as means over directions and each element's atoms, are 2.79 for Ba, 1.85 for Cu, 2.69 for Se and −1.67 for O. A line's dipole needn't follow from the mean Born charges, since their principal values run from 1.00 to 2.67 for Cu, from 1.39 to 3.56 for Se and from −3.04 to −0.76 for O.", "The remaining notes are on the crystal's structure and ground state.", "Without a U, the gap in r²SCAN of a compound with moments on an open d shell can be several times too narrow."]}, "run_times": {"this_property": ["r²SCAN finite-difference Γ-point phonons with their ground state (40 atoms, 24 k-points, spin-polarised): 3.0 h on 16 vCPUs (AMD EPYC).", "r²SCAN single point with Berry-phase polarisation, 61 runs (40 atoms, 48 k-points, spin-polarised): 4.7 to 21 min each on 16 vCPUs, summing to 8.4 h.", "HSE06 single point (40 atoms, 8 k-points, spin-polarised): 56 s on 16 vCPUs (AMD EPYC).", "HSE06 DFPT permittivity and Born charges with their ground state (40 atoms, 8 k-points, spin-polarised): 39 min on 32 vCPUs (AMD EPYC).", "Together these used 204 vCPU-hours."]}}